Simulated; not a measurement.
{"formula": "SrTiO3", "space_group": "Imma", "property": "point defect", "of": {"defect": "Ti vacancy"}, "method": {"name": "HSE06 supercell at one k-point, with the atoms held where r²SCAN left them after a search in PBEsol, and corrected for its size", "program": "VASP 6.6.1, with our DFT code for the band gap and the permittivities, and pydefect 0.10.1 for the correction"}, "notes": ["Charges from +2 to −4 were calculated, in a supercell of 60 atoms whose images lie 9.6 Å apart. There, at one mean-value k-point, away from Γ, VASP relaxed 47 defect structures with PBEsol, and then, with r²SCAN, the best at each charge that the defect held. A relaxation stops, often at its first step in the second functional, once it is predicted to gain under 4 meV more in the first or 8 meV in the second, and that gain is counted. One that runs out of steps may have up to 50 meV left. The size correction (after Kumagai and Oba) uses a static permittivity taken as over 200. In our DFT code's perturbation theory with r²SCAN a polar vibration is imaginary, at 91i cm⁻¹, so the crystal has no static permittivity of its own, and that vibration is taken as real and very soft.", "At a charge of −2 or above, the vacancy's holes can bond the anions around it in many ways. So further starting structures brought those anions together, or moved one towards the empty site. The most promising new structures, if any, were also relaxed in r²SCAN, and count where it finds them clearly lower. A still lower one isn't ruled out.", "Only the nearest neighbours are listed, so longer bonds may be left out.", "In such a compound of Ti, HSE06's gap may be too wide as well as too narrow, and the levels' depths err with it.", "The remaining notes are on the crystal's structure and ground state.", "The gap in r²SCAN is typically 20 to 30% too narrow, by our tests."], "caution": "Some of these results are doubtful; see the notes after them.", "structure": {"cell": {"a": 5.522, "b": 7.805, "c": 5.53}, "sites": [["Sr", "4e", 0, 0.25, 0.5003], ["Ti", "4a", 0, 0, 0], ["O", "4e", 0, 0.25, 0.0228], ["O", "8g", 0.25, 0.5115, 0.25]], "relaxed_in": "r²SCAN", "starting_structure": "a calculated one from the Open Quantum Materials Database"}, "values": {"host_band_gap_eV": 3.38, "stable_charges": [2, 0, -4], "further_charges_may_be_stable": true, "transition_levels": [{"charges": "+2/0", "above_valence_band_eV": 1.09, "below_conduction_band_eV": 2.3}, {"charges": "0/-4", "above_valence_band_eV": 1.18, "below_conduction_band_eV": 2.2}]}, "ground_state": {"method": "r²SCAN", "program": "our DFT code", "energy_above_hull_meV_per_atom": 0, "magnetic_order": "none"}, "notes_on_the_results": {"notes": ["By its imaginary polar vibration the perfect crystal would distort at 0 K, and these numbers are for the undistorted form.", "VASP then ran HSE06 on seven of the defect's structures and on the perfect cell, with the atoms held. Those are the states that were stable in r²SCAN or might become so, and the hybrid hasn't tested any other charge. The valence-band top is the perfect cell's highest level, moved by r²SCAN's step from its k-point to the true top, and the gap of 3.4 eV is HSE06's by our DFT code.", "As the Fermi level rises through the gap, the defect's charge goes from +2 to 0, then −4. (+2/0) lies 1.09 eV above the valence-band top and 2.30 eV below the conduction-band bottom. It takes more than one electron at once, but there the charge +1 lies 0.04 eV higher, so near that a negative U isn't shown. (0/−4) lies 1.18 eV above the valence-band top and 2.20 eV below the conduction-band bottom. It takes more than one electron at once (negative U), and there the charge −1 lies 0.28 eV higher, −2 lies 0.80 eV higher and −3 lies 0.69 eV higher.", "Counting from the valence-band top, the study from r²SCAN's energies, in the same gap, has (+2/+1) at 0.90 eV; (+1/−4) at 1.08 eV.", "At a charge of −4, its 6 nearest O (at first 1.96 Å away) move about 0.15 Å outwards. At a charge of 0, one O atom nearby moves 1.6 Å, and then has 2 O at 1.45 Å. At a charge of +2, one O atom nearby moves 1.9 Å, into the empty site, and then has 2 O at 1.39 to 1.54 Å, while one other O atom moves 1.4 Å, and 4 atoms have between them formed 3 O–O bonds of 1.39 to 1.54 Å.", "At a charge of +1, HSE06 leaves a force of 1.2 eV/Å, net of any in the perfect cell, on an atom of a localised state that misses being stable by 0.04 eV, so that state might gain up to some tenths of an eV by relaxing.", "The remaining notes are on the crystal's structure and ground state.", "The crystal's relaxation began in space group Pnma with 20 atoms in the primitive cell, and ended within 0.03 Å of the higher symmetry of space group Imma."], "on_the_method": {"known_error": "This sort of defect wasn't checked systematically, but donors' levels deeper than 0.1 eV were 0.3 eV from measured ones on average, and anion vacancies' 0.5 eV."}}, "run_times": {"this_property": ["Our DFT code, r²SCAN single point, 2 runs (10 atoms): 5 s (4×4×4 k-mesh) and 11 s (300 k-points) on 4 vCPUs (Intel Xeon).", "Our DFT code, HSE06 single point with band energies (10 atoms, 4×4×4 k-mesh, bands at 4 k-points): 26 s on 16 vCPUs (Intel Xeon).", "Our DFT code, r²SCAN single point with band energies (10 atoms, 6×6×6 k-mesh, bands at 4 k-points): 8 s on 4 vCPUs (Intel Xeon).", "Our DFT code, r²SCAN DFPT Γ-point phonons, permittivity and Born charges with their ground state (10 atoms, 5×5×5 k-mesh, further k-points of its own for the field's response): 18 s on 16 vCPUs (AMD EPYC).", "pydefect, finite-size charge corrections, 50 runs: 1 to 4 s each on 4 vCPUs, summing to 1.8 min.", "Its runs, timed or not, include those on the perfect crystal, and the semilocal search for the defect's structures."]}}